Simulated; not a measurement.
{"formula": "V12NiGa3", "space_group": "Pmmm", "property": "magnetic ground state among collinear orders", "method": {"name": "r²SCAN", "program": "dft", "known_error": "On metals of V to Ni other than oxides and halides in our tests, it told rightly whether a magnet has a net moment or is an antiferromagnet in 82 of 96, made strong magnets' net moments 14% too large on average, and gave moments to 13 of 22 that have no magnetic order. Its competing phases and elements may have used any of our builds. Put on one zero, their energies agreed within 0.13 meV per atom in nine of ten, but about one magnetic run in fifty ended in another state."}, "notes": ["The moments are spins alone, and a site's is that within a sphere whose radius is about 0.4 of its atom's shortest bond.", "A label such as V1 counts that element's sites, in the structure's order.", "Plain r²SCAN's moments in the antiferromagnetic metals that we tested were about right where the measured ones are large, but 1 to 2 μB too high where those are about 2 μB or less. Plain r²SCAN also gives moments, small or large, to many metals that have no magnetic order."], "caution": "Some of these results are doubtful; see the notes after them.", "values": {"magnetic_order": "antiferromagnetic", "kind_of_order_is_decided_in_this_method": false, "net_moment_μB_per_formula_unit": 0.0, "list_of_orders": [{"order": "the ground state's order (spins opposed in all of the V1–V1 pairs at 2.30 Å and all of the V5–V5 pairs at 2.31 Å)", "energy_meV_per_magnetic_atom": -9.1}, {"order": "spins opposed in none of the V3–V3 pairs at 2.19 Å, all of the V1–V1 pairs at 2.30 Å and half of the V1–V3 pairs at 2.87 Å (0.2 to 0.8 μB on only half of the V and 0.1 μB on Ni)", "energy_meV_per_magnetic_atom": -8.3}, {"order": "spins opposed in all of the V3–V3 pairs at 2.19 Å, all of the V1–V1 pairs at 2.30 Å, none of the V5–V5 pairs at 2.31 Å, half of the V3–V4 pairs at 2.40 Å and half of the V1–V3 pairs at 2.87 Å (0.2 μB on Ni)", "energy_meV_per_magnetic_atom": -7.2}, {"order": "spins opposed in none of the V3–V3 pairs at 2.19 Å, none of the V5–V5 pairs at 2.31 Å and all of the V3–V4 pairs at 2.40 Å (0.2 μB on only 2/3 of the V and 0.2 μB on Ni)", "energy_meV_per_magnetic_atom": 0}]}, "structure": {"cell": {"a": 4.736, "b": 4.727, "c": 9.497}, "sites": [["V", "2m", 0, 0.255, 0], ["V", "2n", 0, 0.2461, 0.5], ["V", "2s", 0.5, 0, 0.1164], ["V", "2s", 0.5, 0, 0.3685], ["V", "4x", 0.2555, 0.5, 0.2461], ["Ni", "1f", 0.5, 0.5, 0], ["Ga", "1h", 0.5, 0.5, 0.5], ["Ga", "2q", 0, 0, 0.2497]], "relaxed_in": "r²SCAN", "starting_structure": "a calculated one from the Alexandria database"}, "ground_state": {"method": "r²SCAN", "program": "dft", "energy_above_hull_meV_per_atom": 34}, "notes_on_the_results": {"notes": ["By their coarse meshes of k-points, the list's energies can be several meV off.", "With no atom moved, an order that alternates from cell to cell lies 4.5 meV per magnetic atom lower than the order that the search found.", "The magnetic order is undecided, since the lowest states are too close to rank with confidence. One of them has a net moment of 1.0 μB per formula unit, and the values are for another. Spins are opposed in all of the V1–V1 pairs at 2.32 Å and in all of the V5–V5 pairs at 2.32 Å.", "This is the lowest state found from 58 collinear starts. The list's distances and energies, per magnetic atom, are from rougher runs with fewer k-points, on the structure relaxed from parallel spins. With the two compared states relaxed and with the full k-points, this state lies 10.7 meV per magnetic atom below the state that parallel spins led to. Some spins of a parallel start turned over by themselves, so there is no relaxed parallel state to compare with. The list leaves out further states, from −4.3 up. The atoms that count as magnetic here are 2/3 of the V."]}}